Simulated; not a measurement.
{"formula": "SrZnO2", "space_group": "Pnma", "property": "point defect", "of": {"defect": "Cl on O's site", "site": ["O", "4c", 0.2619, 0.25, 0.4585]}, "method": {"name": "r²SCAN supercell at one k-point, searched from several starting structures in PBEsol, relaxed in VASP, given its energies by single points in our DFT code, corrected for its size, and set against HSE06's band edges, with VASP's changes of energy in a larger supercell of 192 atoms", "program": "VASP 6.6.1 for the supercells' structures, with our DFT code for their energies, our DFT code for the band edges and the permittivity, and pydefect 0.10.1 for the correction", "known_error": "Twenty donors' levels were 0.15 eV from measured ones on average, but the seven deeper than 0.1 eV were 0.4 off and the worst 1.4; formation energies were 0.5 eV off for Schottky and Frenkel pairs, nearly all in halides, and a like calculation of neutral oxygen vacancies was 0.8 eV off; those tests had no larger supercell. All those tests but the oxygen vacancies' had VASP's energies for the supercells, and not our DFT code's. The cells weren't relaxed again in our DFT code, which would usually change the energies only slightly."}, "notes": ["Only the nearest neighbours are listed, so longer bonds may be left out. An element's sites are numbered in the order in which the structure lists them. HSE06 often makes so wide a gap too narrow, by a few tenths of an eV or, in the widest, by over 2 eV, so levels may lie further from one edge or both than is given, and one just inside the true gap may be missed. The edges' error also passes into the formation energies of charged states, and of those with a shallow or localised carrier.", "The remaining notes are on the crystal's structure and ground state.", "The gap in r²SCAN is typically 20 to 30% too narrow, by our tests."], "caution": "Some of these results are doubtful; see the notes after them.", "structure": {"cell": {"a": 5.818, "b": 3.337, "c": 11.331}, "sites": [["Sr", "4c", 0.1924, 0.25, 0.131], ["Zn", "4c", 0.2934, 0.25, 0.8688], ["O", "4c", 0.0489, 0.25, 0.7418], ["O", "4c", 0.2619, 0.25, 0.4585]], "relaxed_in": "r²SCAN", "starting_structure": "a measured one from the Crystallography Open Database"}, "values": {"host_band_gap_eV": 3.85, "stable_charges": [1, 0], "transition_levels": [{"charges": "+1/0", "above_valence_band_eV": 3.82, "below_conduction_band_eV": 0.03, "kind": "shallow donor"}], "formation_energy_with_fermi_level_at_valence_band_top_eV": {"+1": -1.25, "0": 2.57, "-1": 7.03}, "formation_energy_with_fermi_level_in_mid_gap_eV": 0.68, "growth_for_these_energies": {"favours_the_defect": "most", "chemical_potentials_from_elements_at_0_K_eV": {"Cl": -2.98, "O": -3.25}, "in_equilibrium_with": ["solid ZnO from the Materials Project", "solid Sr₄Zn₅₁ from the Materials Project", "solid Sr₄OCl₆ from the Materials Project"]}}, "ground_state": {"method": "r²SCAN", "program": "our DFT code", "energy_above_hull_meV_per_atom": 0, "magnetic_order": "none"}, "notes_on_the_results": {"notes": ["Charges from +1 to −1 were calculated, in a supercell of 96 atoms whose images lie 11.6 Å apart. There, at one mean-value k-point, away from Γ, VASP relaxed 22 defect structures with PBEsol, and then, with r²SCAN, the best at each charge that the defect held. A relaxation stops, often at its first step in the second functional, once it is predicted to gain under 4 meV more in the first or 8 meV in the second, and that gain is counted. One that runs out of steps may have up to 50 meV left. The size correction (after Kumagai and Oba) uses a static permittivity of 12.0 to 15.2 by axis. Each of two sites of O had its own search through the charges. The numbers here are for the site O2, on which the defect costs least in r²SCAN, to within 0.05 eV, at a charge of +1.", "Aligned by the mean electrostatic potential, HSE06's valence-band top lies 0.82 eV below r²SCAN's, and its conduction-band bottom 0.24 eV above r²SCAN's, whose gap is 2.78 eV with the supercell's settings. Unless it is said below, a deep level stays put while those edges move, so its depth changes by that edge's shift.", "The formation energies and levels are from single points in our DFT code with r²SCAN, at the same k-point, on the structures that VASP relaxed: the perfect cell's and the defect's at charges of +1 and −1. The elements' energies are our DFT code's too, as the chemical potentials are. The structures, the spins, the orbitals that decide which states count, the band masses and the changes in the larger supercell are VASP's. So are r²SCAN's own gap and band edges above. Any other structure's energy is VASP's, plus the two codes' difference at the nearest of those charges.", "With r²SCAN, VASP also relaxed the states that are stable or nearly so in a larger supercell, of 192 atoms whose images lie 15.1 Å apart, and corrected them likewise. That changed their energies by −0.02 eV at +1. The results include those changes, while the structures and any other state's energy are the first cell's. Counting from the valence-band top, the first cell alone gave (+1/0) shallow, about 0.027 eV from the conduction-band bottom by a hydrogen-like model.", "The level (+1/0) is shallow: no deeper state of its electron was found by a search that began in PBEsol, and a hydrogen-like model with a calculated band mass of 0.34 free-electron masses binds it by roughly 0.027 eV. No negative state was found to be stable in the gap (though the crossing (+1/−1) lies only 0.29 eV inside the conduction band).", "At a charge of +1, it has 3 Zn at 2.37 to 3.13 Å and 4 Sr at 2.84 to 3.18 Å, where O had 2 Zn at 1.98 Å and 3 Sr at 2.58 to 2.70 Å, and lies 0.3 Å off the site.", "At a charge of −1 it or the atoms near it can rearrange, but the best such structure that was found misses being stable by 0.61 eV where it comes nearest: it has 2 Zn at 2.37 to 2.65 Å and 4 Sr at 2.87 to 3.17 Å, where O had 2 Zn at 1.98 Å and 3 Sr at 2.58 to 2.70 Å, and lies 0.3 Å off the site, and one O atom has moved 1.4 Å off its site.", "At a charge of −1 the extra electrons spread widely from each of the search's usual starting structures that settled in PBEsol, whose conduction band lies too low. So three distorted starting structures were relaxed again at a k-point where that band lies 0.54 eV higher. The lowest structure that kept those electrons localised was relaxed in r²SCAN at the usual k-point, and kept them there too.", "The levels on the other site are only for information, and are from r²SCAN's energies in the first supercell, counted from HSE06's valence-band top. On O1 it costs 0.67 eV more in mid-gap, and has (+1/0) shallow, about 0.027 eV from the conduction-band bottom by a hydrogen-like model.", "Cl₂ and O₂ are taken as no richer than at 1000 K and 1 bar, and all else is at 0 K. With the Fermi level less than 1.25 eV above the valence-band top its energy is below zero, so it would form until it had pushed the Fermi level back. The supercell's shape and volume were held, and the strain around this Cl reaches its images, so the formation energies may be too high or too low.", "The remaining notes are on the crystal's structure and ground state.", "Learned potentials relaxed some other structures of this formula and put them higher, and DFT didn't calculate them, so one may still be lower."]}, "run_times": {"this_property": ["Our DFT code, r²SCAN single point (16 atoms, 40 k-points): 11 s on 4 vCPUs (Intel Xeon 6975P-C).", "Our DFT code, HSE06 single point with band energies (16 atoms, 40 k-points, bands at 3 k-points): 47 s on 16 vCPUs (AMD EPYC 9R45).", "Our DFT code, r²SCAN single point with band energies (16 atoms, 135 k-points, bands at 4 k-points): 17 s on 4 vCPUs (Intel Xeon 6975P-C).", "Our DFT code, r²SCAN DFPT Γ-point phonons, permittivity and Born charges with their ground state (16 atoms, 64 k-points, further k-points of its own for the field's response): 5 s on one H100 GPU.", "pydefect, finite-size charge corrections, 25 runs: 2 to 4 s each on 4 vCPUs, summing to 56 s.", "Our DFT code, r²SCAN single point, 3 runs (96 atoms, 1 k-point): from 28 s to 40 s (charged cell) on 4 vCPUs (Intel Xeon), summing to 1.8 min.", "Its runs, timed or not, include those on the perfect crystal, and any on an element, but not those behind its hull of competing phases."]}}